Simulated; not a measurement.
{"formula": "Ti6In2Ge", "space_group": "P-62m", "property": "altermagnetism and spin splitting", "method": {"name": "r²SCAN", "program": "dft", "known_error": "Its classing of a given order agreed with a second analysis for all 137 antiferromagnets in our tests, so it is as sure as the calculated order and structure."}, "notes": ["The remaining notes are on the crystal's structure and ground state.", "r²SCAN can give a metal moments that are too large, or that the real one lacks, and can choose the wrong order."], "caution": "The crystal's structure or ground state is in some doubt; see the notes after the results.", "structure": {"cell": {"a": 7.536, "c": 3.349}, "sites": [["Ti", "3f", 0.2566, 0, 0], ["Ti", "3g", 0.6313, 0, 0.5], ["In", "2c", "1/3", "2/3", 0], ["Ge", "1b", 0, 0, 0.5]], "relaxed_in": "r²SCAN", "starting_structure": "a calculated one from the Alexandria database"}, "values": {"is_altermagnet": false, "largest_spin_moment_within_a_sphere_μB": 1.17}, "ground_state": {"method": "r²SCAN", "program": "dft", "energy_above_hull_meV_per_atom": 53, "magnetic_order": "antiferromagnetic"}, "notes_on_the_results": {"notes": ["In the calculated order, spins are opposed in all of the Ti2–Ti2 pairs at 3.35 Å and in 2/3 at 4.14 Å. An element's sites are numbered as they come in the structure. The real crystal's pattern can be another.", "It isn't an altermagnet, since a translation takes one spin's atoms to the other's, which makes the two spins' bands the same at every k-point. None of the orders that were searched is one.", "The remaining notes are on the crystal's structure and ground state.", "In its magnetic order, a distortion strains the crystal by up to 0.4% and shifts atoms by up to 0.03 Å, which is averaged out in the structure that is given."]}}